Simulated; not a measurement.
{"material": "amorphous SiO₂/largely crystalline HfO₂ with an oxide layer of 75% Dy and 25% La", "family": "dipole layers between amorphous silica and largely crystalline hafnia", "design": {"dopant": "La", "codopant": "Dy", "share": 75}, "added_cations_1e14_per_cm2": {"Dy": 5.44, "La": 1.81}, "method": "Learned potentials made this structure. NEP89 quenched the two films, and PET-MAD relaxed them, and then, with every mass set to 25 u, melted the middle of the stack at 5000 K, held it at 3200 K for 4.5 ps, cooled it to 1400 K in 9 ps and then to 100 K, and relaxed it. r²SCAN in our DFT code at 500 eV (PAW, Γ point, dipole correction) then relaxed it for up to 12 steps, towards 0.12 eV/Å. Atoms tagged 0 stayed where the potentials put them, and those tagged 2 moved as one body. The undoped stacks' and crystalline oxides' values were calculated beforehand in our DFT code, with the same PAW files. A threshold shift is the vacuum step of a blank, which is the same stack with a layer of HfO₂, less this stack's. The learned potential is poor for open 4f shells, so it melted Y in place of Dy, and only the DFT relaxation tells the two apart. There Dy is trivalent, with its 4f electrons held in the core, so their levels are left out of the gap.", "check_against_measurements": "This method missed its check: for six elements, differences between mean shifts were 0.32 V off, where 0.25 was allowed and predicting no change gives 0.44. That supports a large change's direction, and not its size. The other quantities are unchecked. Measured with Dy alone, in other stacks: about −0.25 V from a 1 nm cap, of which an unknown share reached the interface (Van Elshocht et al., Journal of Vacuum Science and Technology B 27, 209, 2009).", "limits": "There is no silicon channel, gate metal or fixed charge, and the layer was put at the interface by hand. The potentials have no explicit long-range electrostatics. PET-MAD's energies favour large dipoles more than r²SCAN's do, so it probably exaggerates differences between layers. The slab's free faces can set its gap. The melt's height is fixed by an assumed volume for each oxide, which the added thickness mostly repeats.", "note": "This is one small glass. Its step scatters from glass to glass by 0.6 to 1.2 V, depending on the layer, so only the mean of many is a prediction. A state's shares are as our DFT code divides it among the atoms, and another division would give other shares.", "caution": "Some of these results are doubtful; see the notes after them.", "zero_of_the_shifts": "The blank only adds HfO₂ to HfO₂, which should shift nothing, yet its vacuum step lies 0.26 ± 0.05 V from that of the stack with no layer, for an unknown cause. So the zero of these shifts is unsure by about that much, and those from the blank were mostly more negative than the measured ones.", "threshold_shift_of_all_cells_V": {"mean": -0.403, "standard_error": 0.076, "cells": 128, "mean_from_the_stack_with_no_layer": -0.138}, "r2SCAN": {"vacuum_step_hafnia_less_silica_eV": -2.375, "slab_gap_eV": 2.044, "highest_filled_state_shares": {"Si": 0.07, "O": 0.93, "Hf": 0.0, "La": 0.0, "Dy": 0.0}, "lowest_empty_state_shares": {"Si": 0.0, "O": 0.41, "Hf": 0.59, "La": 0.0, "Dy": 0.0}, "threshold_shift_V": 0.956, "largest_force_left_eV_per_angstrom": 0.109, "dopants": {"Dy": {"effective_coordination_number": 5.58, "oxygen_bond_angstrom": 2.274, "share_of_its_oxygens_on_Si": 0.62, "share_of_its_oxygens_on_Hf": 0.46}, "La": {"effective_coordination_number": 5.76, "oxygen_bond_angstrom": 2.433, "share_of_its_oxygens_on_Si": 0.67, "share_of_its_oxygens_on_Hf": 0.42}}, "Si_O_Si_bridges": 37, "oxygens_on_one_Si": 22, "O_O_bonds": 0}, "structure_from_the_learned_potentials": {"cell_angstrom": [10.5, 10.5, 29.0], "elements": "Si O O Si Si Si Si O O Si Si O Si O O O O O O Si O O Si O O O O Si O Si O Si O O O O O O Si O O O Si O Si O Si Si O Si O Si Si O O Si O O O O O O O Si O Si O O O O O O O O O Hf Hf Hf O O O Hf O Hf O Hf O Hf Hf Hf O O O Hf O O Hf Hf O O Hf Hf O O O Hf O O Hf O O Hf O O O O O Hf Hf O O Hf O O Hf O O Hf Hf O O O O O O O O O O O Hf O O O O O La Dy O Dy O O Dy O Dy O La Dy O O O O Dy O", "tags": "00011000001101010111011001100101111101110100111110001101111001001010101012121222221222212211211211212121112211121121212211221222211121121121112211111111111111111111", "positions_angstrom": [[0.76, 0.581, 5.754], [4.452, 4.374, 7.92], [8.65, 3.185, 6.643], [2.882, 10.3, 16.554], [9.041, 4.403, 10.396], [4.683, 7.5, 6.453], [5.706, 1.906, 5.846], [0.191, 9.733, 6.46], [2.17, 0.05, 5.101], [8.631, 1.666, 6.054], [6.312, 8.596, 9.635], [4.99, 7.878, 10.337], [9.533, 9.768, 7.603], [7.16, 6.707, 12.645], [4.379, 6.017, 5.84], [7.51, 3.769, 10.472], [1.183, 1.844, 6.679], [8.115, 1.104, 10.677], [7.126, 2.416, 12.817], [6.992, 9.569, 15.61], [5.341, 3.475, 5.582], [5.805, 9.89, 8.791], [3.583, 3.763, 12.008], [3.704, 10.429, 7.356], [3.813, 7.754, 7.809], [2.473, 8.601, 10.05], [9.556, 3.185, 11.474], [9.352, 4.511, 7.247], [2.787, 3.875, 5.943], [7.982, 2.51, 11.455], [4.206, 8.718, 5.463], [8.731, 6.274, 12.75], [9.753, 9.968, 9.202], [2.115, 3.967, 12.632], [6.101, 8.511, 16.503], [4.528, 10.25, 12.143], [7.197, 1.58, 5.303], [7.5, 9.138, 10.676], [3.245, 4.41, 9.04], [9.268, 5.783, 11.235], [8.646, 0.603, 7.296], [3.639, 3.707, 10.402], [1.56, 3.396, 6.89], [2.054, 3.38, 8.436], [3.427, 7.575, 9.403], [1.331, 10.42, 16.075], [1.386, 6.4, 16.254], [0.899, 0.062, 12.285], [2.555, 6.32, 15.196], [7.62, 7.162, 7.602], [9.89, 1.242, 5.06], [4.726, 0.668, 8.386], [3.608, 0.8, 11.304], [0.273, 1.105, 13.41], [8.622, 8.436, 7.599], [8.84, 10.15, 10.536], [7.025, 7.201, 9.09], [4.11, 1.123, 9.783], [3.988, 2.131, 12.276], [9.582, 4.357, 8.843], [0.354, 4.46, 6.611], [9.948, 9.957, 11.696], [4.675, 0.869, 5.126], [4.265, 4.461, 6.295], [7.347, 6.751, 18.167], [3.661, 10.243, 5.731], [2.976, 5.971, 9.425], [8.454, 5.859, 7.018], [1.742, 2.784, 15.765], [5.608, 1.663, 7.463], [6.351, 9.682, 14.119], [6.298, 7.531, 6.715], [2.237, 5.106, 20.031], [6.487, 1.517, 23.937], [2.551, 0.24, 18.196], [5.049, 1.516, 22.412], [6.258, 1.491, 17.929], [10.304, 5.011, 22.407], [6.161, 10.264, 22.125], [8.932, 5.01, 23.875], [3.635, 6.771, 21.932], [10.299, 1.515, 22.408], [8.502, 9.02, 15.633], [5.046, 8.517, 22.417], [3.633, 10.269, 21.929], [7.634, 10.264, 23.509], [8.893, 3.255, 21.924], [3.4, 6.728, 19.778], [7.637, 6.763, 23.51], [7.638, 3.26, 23.507], [2.419, 8.492, 19.733], [9.91, 3.337, 18.199], [3.676, 8.521, 23.889], [0.717, 4.875, 18.605], [7.532, 1.253, 19.48], [8.887, 6.765, 21.925], [6.104, 8.386, 18.554], [8.986, 10.317, 19.851], [1.235, 8.516, 23.936], [10.029, 4.948, 20.275], [2.384, 6.765, 23.514], [8.605, 3.207, 19.715], [6.17, 3.264, 22.116], [9.993, 10.346, 18.153], [7.653, 8.682, 19.752], [3.559, 3.381, 19.788], [0.921, 3.263, 22.116], [6.493, 5.012, 23.937], [3.71, 10.151, 19.81], [4.681, 2.785, 18.053], [7.531, 4.968, 19.846], [2.386, 3.263, 23.511], [2.038, 6.472, 17.82], [7.231, 3.269, 18.034], [0.913, 6.765, 22.123], [4.869, 8.445, 20.288], [0.911, 10.266, 22.123], [8.652, 6.715, 19.817], [2.382, 10.266, 23.513], [8.928, 8.515, 23.88], [9.976, 6.647, 18.345], [4.245, 6.954, 16.079], [3.677, 1.516, 23.886], [3.642, 3.262, 21.928], [6.167, 5.009, 18.017], [6.162, 6.766, 22.126], [1.24, 5.013, 23.937], [10.298, 8.516, 22.409], [5.053, 5.013, 22.413], [4.772, 6.891, 18.24], [4.807, 4.957, 20.048], [10.113, 8.538, 20.268], [8.884, 10.266, 21.923], [6.896, 0.594, 16.26], [5.281, 10.267, 18.518], [6.488, 8.514, 23.94], [4.356, 1.543, 20.317], [4.704, 4.735, 12.55], [1.235, 1.519, 23.938], [3.326, 8.754, 16.562], [3.641, 3.092, 16.24], [8.664, 4.964, 13.789], [3.681, 5.014, 23.882], [8.927, 1.51, 23.882], [1.985, 0.754, 11.295], [10.004, 1.566, 20.314], [0.396, 3.378, 13.782], [5.483, 8.153, 12.649], [3.928, 0.901, 15.964], [0.726, 1.645, 17.518], [2.077, 3.186, 18.426], [0.492, 7.752, 16.128], [0.781, 8.576, 18.273], [9.598, 7.33, 13.609], [6.283, 4.809, 13.926], [0.359, 5.155, 16.347], [8.731, 6.542, 15.982], [5.45, 1.217, 13.765], [5.051, 3.068, 14.871], [4.302, 4.965, 16.796], [6.809, 5.284, 16.136], [5.126, 6.902, 14.372], [0.024, 9.235, 14.536], [1.555, 9.367, 13.117]]}, "structure_after_r2SCAN": {"cell_angstrom": [10.5, 10.5, 29.0], "elements": "Si O O Si Si Si Si O O Si Si O Si O O O O O O Si O O Si O O O O Si O Si O Si O O O O O O Si O O O Si O Si O Si Si O Si O Si Si O O Si O O O O O O O Si O Si O O O O O O O O O Hf Hf Hf O O O Hf O Hf O Hf O Hf Hf Hf O O O Hf O O Hf Hf O O Hf Hf O O O Hf O O Hf O O Hf O O O O O Hf Hf O O Hf O O Hf O O Hf Hf O O O O O O O O O O O Hf O O O O O La Dy O Dy O O Dy O Dy O La Dy O O O O Dy O", "tags": "00011000001101010111011001100101111101110100111110001101111001001010101012121222221222212211211211212121112211121121212211221222211121121121112211111111111111111111", "positions_angstrom": [[0.76, 0.581, 5.754], [4.452, 4.374, 7.92], [8.65, 3.185, 6.643], [2.887, 10.102, 16.41], [9.045, 4.329, 10.367], [4.683, 7.5, 6.453], [5.706, 1.906, 5.846], [0.191, 9.733, 6.46], [2.17, 0.05, 5.101], [8.631, 1.666, 6.054], [6.286, 8.571, 9.598], [4.976, 7.834, 10.292], [9.533, 9.768, 7.603], [7.188, 6.555, 12.574], [4.379, 6.017, 5.84], [7.508, 3.708, 10.443], [1.183, 1.844, 6.679], [8.087, 1.02, 10.647], [7.133, 2.357, 12.767], [7.002, 9.396, 15.434], [5.341, 3.475, 5.582], [5.81, 9.883, 8.78], [3.58, 3.642, 11.954], [3.704, 10.429, 7.356], [3.813, 7.754, 7.809], [2.481, 8.615, 10.039], [9.556, 3.08, 11.404], [9.352, 4.511, 7.247], [2.787, 3.875, 5.943], [7.978, 2.433, 11.394], [4.206, 8.718, 5.463], [8.752, 6.147, 12.686], [9.751, 9.941, 9.204], [2.12, 3.849, 12.586], [6.106, 8.351, 16.327], [4.508, 10.138, 12.093], [7.197, 1.58, 5.303], [7.469, 9.073, 10.67], [3.242, 4.408, 9.03], [9.312, 5.692, 11.198], [8.646, 0.603, 7.296], [3.645, 3.649, 10.357], [1.56, 3.396, 6.89], [2.054, 3.38, 8.436], [3.4, 7.569, 9.39], [1.346, 10.207, 15.916], [1.391, 6.234, 16.084], [0.89, -0.064, 12.215], [2.554, 6.192, 15.018], [7.62, 7.162, 7.602], [9.89, 1.242, 5.06], [4.726, 0.668, 8.386], [3.575, 0.683, 11.263], [0.251, 0.94, 13.373], [8.622, 8.436, 7.599], [8.812, 10.064, 10.52], [7.018, 7.178, 9.08], [4.098, 1.087, 9.777], [3.983, 2.016, 12.233], [9.582, 4.357, 8.843], [0.354, 4.46, 6.611], [9.909, 9.838, 11.683], [4.675, 0.869, 5.126], [4.265, 4.461, 6.295], [7.301, 6.549, 18.005], [3.661, 10.243, 5.731], [2.965, 5.96, 9.428], [8.454, 5.859, 7.018], [1.727, 2.565, 15.61], [5.608, 1.663, 7.463], [6.402, 9.509, 13.934], [6.298, 7.531, 6.715], [2.182, 4.904, 19.833], [6.386, 1.304, 23.73], [2.506, 0.044, 18.038], [4.947, 1.303, 22.204], [6.204, 1.304, 17.703], [10.203, 4.798, 22.2], [6.06, 10.052, 21.917], [8.83, 4.797, 23.668], [3.534, 6.558, 21.725], [10.198, 1.302, 22.201], [8.504, 8.848, 15.518], [4.945, 8.304, 22.21], [3.532, 10.056, 21.722], [7.533, 10.051, 23.302], [8.792, 3.043, 21.717], [3.344, 6.523, 19.555], [7.536, 6.551, 23.302], [7.536, 3.048, 23.3], [2.379, 8.294, 19.551], [9.874, 3.139, 17.978], [3.574, 8.308, 23.682], [0.679, 4.67, 18.405], [7.488, 1.055, 19.246], [8.786, 6.553, 21.718], [6.062, 8.19, 18.358], [8.932, 10.119, 19.634], [1.134, 8.303, 23.729], [9.967, 4.733, 20.066], [2.283, 6.553, 23.307], [8.556, 2.995, 19.477], [6.069, 3.051, 21.909], [9.955, 10.154, 17.955], [7.61, 8.497, 19.542], [3.507, 3.18, 19.591], [0.819, 3.05, 21.909], [6.391, 4.799, 23.73], [3.679, 9.946, 19.61], [4.661, 2.625, 17.896], [7.479, 4.745, 19.634], [2.285, 3.051, 23.303], [2.017, 6.292, 17.656], [7.204, 3.065, 17.793], [0.812, 6.553, 21.916], [4.82, 8.232, 20.088], [0.81, 10.054, 21.916], [8.606, 6.517, 19.606], [2.281, 10.054, 23.306], [8.826, 8.303, 23.672], [9.947, 6.452, 18.156], [4.254, 6.751, 15.894], [3.576, 1.303, 23.678], [3.541, 3.049, 21.721], [6.118, 4.797, 17.837], [6.061, 6.554, 21.918], [1.139, 4.8, 23.729], [10.197, 8.304, 22.202], [4.952, 4.8, 22.205], [4.753, 6.683, 18.056], [4.741, 4.76, 19.874], [10.056, 8.334, 20.066], [8.782, 10.054, 21.715], [6.874, 0.431, 16.041], [5.262, 10.083, 18.341], [6.386, 8.302, 23.732], [4.3, 1.336, 20.127], [4.694, 4.615, 12.5], [1.133, 1.306, 23.731], [3.36, 8.568, 16.439], [3.624, 2.906, 16.07], [8.697, 4.832, 13.72], [3.579, 4.802, 23.674], [8.826, 1.298, 23.675], [1.95, 0.692, 11.253], [9.951, 1.365, 20.113], [0.385, 3.222, 13.69], [5.504, 7.998, 12.532], [3.938, 0.721, 15.868], [0.706, 1.442, 17.312], [2.023, 2.968, 18.252], [0.492, 7.579, 15.981], [0.756, 8.401, 18.089], [9.615, 7.195, 13.544], [6.317, 4.612, 13.793], [0.379, 4.974, 16.165], [8.722, 6.388, 15.833], [5.496, 1.063, 13.637], [5.09, 2.887, 14.779], [4.222, 4.77, 16.64], [6.724, 5.158, 15.974], [5.138, 6.729, 14.216], [0.013, 9.084, 14.403], [1.565, 9.229, 13.006]]}, "notes_on_the_results": {"known_limit": "Where our DFT code holds a lanthanide's 4f shell in the core, it uses pslibrary's PAW files with an added f projector. That projector was set by agreement with VASP, so a repeat in VASP isn't wholly independent. "}, "run_times": ["melt and quench of 2 cells with the learned potential PET-MAD, 64 runs (164 atoms): 2,496 to 7,906 s each on 4 vCPUs (AMD EPYC, Intel Xeon).", "r²SCAN relaxation in our DFT code, 128 runs (164 atoms): 144 to 1,318 s each on 16 vCPUs (AMD EPYC, Intel Xeon).", "HSE06 single point in our DFT code, 4 runs (164 atoms): 440 to 667 s each on 16 vCPUs (AMD EPYC)."]}